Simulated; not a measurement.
{"formula": "MgHfPdAg", "space_group": "F-43m", "property": "Bader charges", "method": {"name": "r²SCAN, with Bader's analysis of the density", "program": "our DFT code", "known_error": "In our tests on over 100 crystals, our DFT code's and VASP's mean charges of an element differed by 0.01 e in the median, and by about 0.3 e at most, in perchlorates, where our DFT code's match a calculation with all the electrons."}, "notes": ["A Bader charge is not an oxidation state: in a salt it's usually smaller, and in an alloy it also counts how the atoms share the space.", "Our own script averages the atoms' charges, and gives any maximum of the density on a bond between two like atoms of a non-metal or metalloid to those atoms.", "Electrons between the atoms, as in an electride, count as an atom's unless the density has a maximum there.", "The values leave out spin–orbit coupling."], "values": {"mean_charges_e": {"Mg": 1.57, "Hf": 1.61, "Pd": -1.82, "Ag": -1.36}, "mean_basin_volumes_Å3": {"Mg": 5.8, "Hf": 14.9, "Pd": 26.2, "Ag": 24.2}}, "structure": {"cell": {"a": 6.575}, "sites": [["Mg", "4a", 0, 0, 0], ["Hf", "4b", 0.5, 0.5, 0.5], ["Pd", "4c", 0.25, 0.25, 0.25], ["Ag", "4d", 0.75, 0.75, 0.75]], "relaxed_in": "r²SCAN", "starting_structure": "a calculated one from the Alexandria database"}, "ground_state": {"method": "r²SCAN", "program": "our DFT code", "energy_above_hull_meV_per_atom": 81, "magnetic_order": "none"}, "run_times": {"this_property": ["Our DFT code, r²SCAN single point with Bader charges (4 atoms, 14×14×14 k-mesh): 10 s on 4 vCPUs (AMD EPYC)."]}}